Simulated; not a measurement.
{"formula": "Ca2Zn2As3", "space_group": "C2/m", "property": "spin–orbit splittings at the band edges", "method": {"name": "r²SCAN with spin–orbit coupling", "program": "dft", "known_error": "In our tests on 11 semiconductors with no atom heavier than tellurium, r²SCAN's split-off energies were typically 5% under the measured ones (in Carrier and Wei, arXiv:cond-mat/0403409), while its gaps are usually too narrow, and its spin splittings have had only one test against measurement (Sakano et al., arXiv:1205.3005)."}, "notes": ["The bands, and so the gap, were made self-consistent with spin–orbit coupling, with no atom moved.", "The crystal has an inversion, which with time reversal keeps every level twofold, so no band's spins are split.", "Coordinates of k are in the reciprocal axes of the conventional cell."], "caution": "The crystal's structure or ground state is in some doubt; see the notes after the results.", "values": {"r²SCAN_gap_without_the_coupling_eV": 0.49, "r²SCAN_gap_with_the_coupling_eV": 0.49, "valence_top_at": "near k = (0.52, 0, 0.12)", "conduction_bottom_at": "near k = (0.19, 0, 0.21)", "valence_spin_splitting_meV": 0, "valence_spin_splitting_coefficient_α_eV_Å": 0, "conduction_spin_splitting_meV": 0, "conduction_spin_splitting_coefficient_α_eV_Å": 0}, "structure": {"cell": {"a": 15.58, "b": 4.171, "c": 11.551, "beta": 125.96}, "sites": [["Ca", "4i", 0.1076, 0, 0.4535], ["Ca", "4i", 0.234, 0, 0.8345], ["Zn", "4i", 0.0888, 0, 0.1552], ["Zn", "4i", 0.4579, 0, 0.1871], ["As", "4i", 0.1176, 0, 0.9643], ["As", "4i", 0.3443, 0, 0.6934], ["As", "4i", 0.4187, 0, 0.3747]], "relaxed_in": "r²SCAN", "starting_structure": "a calculated one, made by putting other elements into a structure from the Materials Project or the Crystallography Open Database and relaxing it with the learned potential PET-OMat"}, "ground_state": {"method": "r²SCAN", "program": "dft", "energy_above_hull_meV_per_atom": 8, "magnetic_order": "none"}, "notes_on_the_results": {"notes": ["Without the coupling, neither edge is a threefold level that lies clear of the other bands, so no split-off energy is given.", "The remaining notes are on the crystal's structure and ground state.", "In r²SCAN, a gap as narrow as this crystal's is often half the real one, or less."]}, "run_times": {"this_property": ["r²SCAN+SOC single point with band energies (14 atoms, 60 k-points, with a search for the band edges over many further k-points): 47 s on 16 vCPUs (Intel Xeon)."]}}